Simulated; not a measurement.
{"formula": "MgMnO2", "space_group": "Fd-3m", "property": "relaxed structure and formation energy", "method": {"name": "r²SCAN+U (U = 1.7 eV on Mn)", "program": "dft", "known_error": "On oxides and halides with a U in our tests, it missed measured formation enthalpies by 0.03 eV per atom and volumes by 1% on average. Its competing phases and elements may have used any of our builds. Put on one zero, their energies agreed within 0.13 meV per atom in nine of ten, but about one magnetic run in fifty ended in another state."}, "notes": ["A learned potential took the relaxation's first steps, and DFT finished it. No distortion of lower symmetry was looked for, except any that an order of spins or orbitals brings, so the crystal may be unstable against one.", "The hull is built from a list of measured and predicted phases of these elements, in the same method. Most of those were relaxed by a learned potential and then loosely by DFT, which in a few left the potential's cell as it was.", "The energies of the metals with a U, and of O₂, F₂ and Cl₂, each have a shift that is fitted to measured formation enthalpies.", "The formation energy is relative to hcp Mg, Mn's fitted energy and O₂'s fitted energy.", "The relaxed crystal is itself among the listed phases, one from the Materials Project.", "Its gap is called direct or indirect in the zone of the magnetic cell, which is twice as large as the crystal's primitive cell and folds its bands.", "In our tests on oxides of divalent Mn or Ni, the gap in r²SCAN with a U was mostly too narrow, by up to 1.8 eV.", "r²SCAN+U can choose the wrong magnetic order, or give one to a crystal that really has none."], "caution": "Some of these results are doubtful; see the notes after them.", "structure": {"origin_choice": 2, "cell": {"a": 8.661}, "sites": [["Mg", "16c", 0, 0, 0], ["Mn", "16d", 0.5, 0.5, 0.5], ["O", "32e", 0.2448, 0.2448, 0.2448]], "relaxed_in": "r²SCAN+U (U = 1.7 eV on Mn)", "before_relaxation": {"source": "a calculated one from the Materials Project", "space_group": "Fd-3m", "origin_choice": 2, "cell": {"a": 8.634}, "sites": [["Mg", "16c", 0, 0, 0], ["Mn", "16d", 0.5, 0.5, 0.5], ["O", "32e", 0.2449, 0.2449, 0.2449]]}}, "values": {"formation_energy_eV_per_atom": -2.489, "energy_above_hull_meV_per_atom": 19, "band_gap_eV": 2.74, "gap_is_direct": true, "least_direct_gap_eV": 2.74, "density_g_per_cm3": 4.55, "volume_Å3_per_atom": 10.15, "magnetic_order": "antiferromagnetic", "kind_of_order_is_decided_in_this_method": true, "net_moment_μB_per_formula_unit": 0.0, "dimensions_of_bonding": 3, "is_polar": false, "nearest_neighbours_Å": {"Mg–O": 2.12, "Mn–O": 2.21}, "neighbours": {"Mg": "6 O at 2.12 Å [MgO₆ octahedron]", "Mn": "6 O at 2.21 Å [MnO₆ octahedron]", "O": "3 Mg at 2.12 Å and 3 Mn at 2.21 Å"}, "shortest_distances_of_other_pairs_Å": {"Mg–Mg": 3.06, "Mg–Mn": 3.06, "Mn–Mn": 3.06}, "lowest_mixture_of_other_formulas": [{"formula": "MgO", "space_group": "Fm-3m", "share_of_atoms": 0.5, "formation_energy_eV_per_atom": -3.047, "structure_is_from": "the Materials Project"}, {"formula": "MnO", "space_group": "Fm-3m", "share_of_atoms": 0.5, "formation_energy_eV_per_atom": -1.97, "structure_is_from": "the Materials Project"}], "energy_above_that_mixture_meV_per_atom": 19}, "notes_on_the_results": {"notes": ["Through its 6 O, Mg shares edges with 6 Mg and 6 Mn, and corners with 6 Mn. Through its 6 O, Mn shares edges with 6 Mg and 6 Mn, and corners with 6 Mg.", "Another structure of this formula, one from the Materials Project in space group R-3m, is level with the crystal, and has nearly the same volume.", "In its magnetic order, a distortion shifts atoms by up to 0.02 Å, which is averaged out in the structure that is given.", "Occupations of the d shells' natural orbitals, out of 1 for each spin, with U = 1.7 eV on Mn: Mn, majority 1.00 × 4, 0.99 and minority 0.10 × 2, 0.04 × 3."]}, "run_times": {"relaxation_and_ground_state": ["The learned potential PET-OMat, first guess at the structure, which DFT may not use (16 atoms): 8 s on 4 vCPUs (Intel Xeon).", "r²SCAN+U single point, 7 runs (spin-polarised): from 7 s (16 atoms, 4×4×4 k-mesh) to 29 s (32 atoms, 32 k-points, light settings) on 4 vCPUs, summing to 94 s.", "r²SCAN+U single point (32 atoms, 108 k-points, spin-polarised): 20 s on 16 vCPUs (AMD EPYC).", "r²SCAN+U relaxation (16 atoms, 4×4×4 k-mesh, spin-polarised, 5 steps): 18 s on 4 vCPUs (Intel Xeon).", "r²SCAN+U relaxation (32 atoms, 36 k-points, spin-polarised, 5 steps): 8 s on 16 vCPUs (AMD EPYC).", "r²SCAN+U single point with band energies, 2 runs (32 atoms, 108 k-points, spin-polarised): 16 s (bands at 3 k-points) and 30 s (bands at 42 k-points) on 16 vCPUs (AMD EPYC).", "Together these used 28 vCPU-minutes."]}}